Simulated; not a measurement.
{"formula": "C13H9IN2O6", "space_group": "P-1", "property": "relaxed structure and formation energy", "method": {"name": "r²SCAN+rVV10", "program": "dft", "known_error": "On molecular and organic crystals with hydrogen in our tests, none with a Hubbard U, it put 14 formation energies 0.1 eV per atom below their measured enthalpies, and made volumes 5% too small, on average. Its competing phases and elements may have used any of our builds. Put on one zero, their energies agreed within 0.13 meV per atom in nine of ten, but about one magnetic run in fifty ended in another state."}, "notes": ["The values with spin–orbit coupling rest on a further run, with no atom moved. All the others leave it out.", "The hull is built from a list of measured and predicted phases of these elements, in the same method. Most of those were relaxed by a learned potential and then loosely by DFT, which in a few left the potential's cell as it was.", "The formation energy leaves out zero-point energy, which matters with so much hydrogen, and in our tests those of compounds rich in N–H bonds lay 0.06 to 0.19 eV per atom below their measured enthalpies.", "The cohesive energy is relative to free atoms, and not to free molecules.", "An organic compound can lie far above the hull and still keep, since its bonds change only over high barriers.", "The groups are judged by their atoms' distances, and leave out bonds to metals.", "A label such as C1 counts that element's sites, in the structure's order.", "The formation energy is relative to graphite, H₂ molecules, O₂ molecules, N₂ molecules and solid I₂.", "Our list of phases has no other structure of this formula, so none was compared.", "In a crystal of molecules, the gap in r²SCAN+rVV10 was typically 35 to 45% narrower than by G₀W₀ in our tests.", "With spin–orbit coupling a gap in r²SCAN+rVV10 is usually too narrow, so it needn't be nearer the real one than the gap without."], "values": {"formation_energy_eV_per_atom": -0.279, "energy_above_hull_meV_per_atom": 330, "cohesive_energy_eV_per_atom": 5.1, "band_gap_eV": 2.26, "gap_is_direct": false, "least_direct_gap_eV": 2.29, "density_g_per_cm3": 2.12, "volume_Å3_per_atom": 10.5, "magnetic_order": "none", "formation_energy_with_spin_orbit_eV_per_atom": -0.278, "band_gap_with_spin_orbit_eV": 2.16, "least_direct_gap_with_spin_orbit_eV": 2.16, "covalent_groups_of_non_metals_per_formula_unit": {"C8H4NO6": 1, "C5H5IN": 1}, "dimensions_of_bonding": 0, "is_polar": false, "nearest_neighbours_Å": {"H–O": 1.0, "C–H": 1.08, "H–N": 1.08, "C–O": 1.22, "O–N": 1.22, "C–C": 1.38, "C–I": 2.09}, "neighbours": {"C1 and C13": "2 O at 1.22 to 1.32 Å (124 to 125° apart) and 1 C at 1.49 to 1.51 Å", "C2 and C11": "3 C at 1.39 to 1.51 Å", "C3, C4, C6, C8 and C9": "1 H at 1.08 Å and 2 C at 1.38 to 1.40 Å (C–C–C 118 to 121°)", "C5 and C12": "1 H at 1.08 Å, 1 N at 1.34 Å and 1 C at 1.38 Å (N–C–C 120°)", "C7": "2 C at 1.39 Å and 1 N at 1.46 Å", "C10": "2 C at 1.38 and 1.39 Å (119° apart) and 1 I at 2.09 Å", "H1, H2, H4, H5, H6, H7 and H8": "1 C at 1.08 Å", "H3": "1 N at 1.08 Å, facing 1 O at 1.58 Å (N–H···O 176°)", "H9": "1 O at 1.00 Å, facing 1 O at 1.62 Å (O–H···O 154°)", "O1, O2 and O4": "1 C at 1.22 to 1.27 Å", "O3 and O5": "1 N at 1.22 to 1.23 Å", "O6": "1 H at 1.00 Å and 1 C at 1.32 Å", "N1": "1 H at 1.08 Å and 2 C at 1.34 Å (C–N–C 123°)", "N2": "2 O at 1.22 and 1.23 Å (124° apart) and 1 C at 1.46 Å", "I": "1 C at 2.09 Å"}, "lowest_mixture_of_other_formulas": [{"formula": "C", "share_of_atoms": 0.339}, {"formula": "NH4HCO3", "space_group": "Pccn", "share_of_atoms": 0.323, "formation_energy_eV_per_atom": -0.965, "structure_is_from": "the Materials Project"}, {"formula": "NH4I", "space_group": "P4/nmm", "share_of_atoms": 0.194, "formation_energy_eV_per_atom": -0.499, "structure_is_from": "the Materials Project"}, {"formula": "CO2", "space_group": "Pa-3", "share_of_atoms": 0.145, "formation_energy_eV_per_atom": -1.384, "structure_is_from": "the Materials Project"}], "energy_above_that_mixture_meV_per_atom": 330}, "structure": {"cell": {"a": 7.909, "b": 8.318, "c": 11.524, "alpha": 89.35, "beta": 74.42, "gamma": 63.98}, "sites": [["C", "2i", 0.0013, 0.4315, 0.2985], ["C", "2i", 0.0071, 0.4493, 0.8015], ["C", "2i", 0.018, 0.2287, 0.9878], ["C", "2i", 0.0493, 0.9859, 0.697], ["C", "2i", 0.1285, 0.1193, 0.5185], ["C", "2i", 0.1367, 0.8676, 0.2666], ["C", "2i", 0.1497, 0.6138, 0.008], ["C", "2i", 0.1591, 0.5022, 0.0988], ["C", "2i", 0.1779, 0.2927, 0.7964], ["C", "2i", 0.1846, 0.9806, 0.5891], ["C", "2i", 0.1841, 0.1827, 0.8892], ["C", "2i", 0.1843, 0.7305, 0.3392], ["C", "2i", 0.3659, 0.0146, 0.8858], ["H", "2i", 0.0226, 0.1438, 0.0598], ["H", "2i", 0.0895, 0.8759, 0.7514], ["H", "2i", 0.0895, 0.6413, 0.505], ["H", "2i", 0.2198, 0.1244, 0.4313], ["H", "2i", 0.244, 0.8595, 0.1826], ["H", "2i", 0.293, 0.3794, 0.0911], ["H", "2i", 0.3075, 0.2563, 0.7197], ["H", "2i", 0.3256, 0.6119, 0.3161], ["H", "2i", 0.3649, 0.1221, 0.2138], ["O", "2i", 0.1334, 0.5044, 0.6015], ["O", "2i", 0.142, 0.2761, 0.2776], ["O", "2i", 0.3068, 0.6461, 0.8152], ["O", "2i", 0.3728, 0.9112, 0.962], ["O", "2i", 0.4695, 0.4207, 0.9007], ["O", "2i", 0.4851, 0.0076, 0.2095], ["N", "2i", 0.0523, 0.7422, 0.4442], ["N", "2i", 0.3212, 0.5572, 0.9009], ["I", "2i", 0.467, 0.7668, 0.5242]], "relaxed_in": "r²SCAN+rVV10", "before_relaxation": {"source": "a measured one from the Crystallography Open Database", "space_group": "P-1", "cell": {"a": 8.125, "b": 8.413, "c": 11.753, "alpha": 87.95, "beta": 73.03, "gamma": 62.99}, "sites": [["C", "2i", 0.0052, 0.4325, 0.2989], ["C", "2i", 0.0057, 0.4493, 0.8009], ["C", "2i", 0.0205, 0.2291, 0.9869], ["C", "2i", 0.0458, 0.9909, 0.6953], ["C", "2i", 0.1264, 0.1213, 0.5171], ["C", "2i", 0.1375, 0.8636, 0.2698], ["C", "2i", 0.146, 0.6139, 0.0086], ["C", "2i", 0.1576, 0.5031, 0.0986], ["C", "2i", 0.1759, 0.2923, 0.7951], ["C", "2i", 0.1807, 0.9838, 0.588], ["C", "2i", 0.1841, 0.183, 0.8873], ["C", "2i", 0.1841, 0.7277, 0.3433], ["C", "2i", 0.365, 0.0145, 0.8834], ["H", "2i", 0.0232, 0.155, 0.05], ["H", "2i", 0.0795, 0.8962, 0.7443], ["H", "2i", 0.086, 0.659, 0.498], ["H", "2i", 0.2165, 0.1173, 0.443], ["H", "2i", 0.2306, 0.8567, 0.1964], ["H", "2i", 0.2745, 0.3964, 0.0924], ["H", "2i", 0.2877, 0.2596, 0.7272], ["H", "2i", 0.309, 0.6261, 0.3197], ["H", "2i", 0.402, 0.092, 0.213], ["O", "2i", 0.1304, 0.506, 0.6029], ["O", "2i", 0.1472, 0.281, 0.2788], ["O", "2i", 0.303, 0.6467, 0.8167], ["O", "2i", 0.372, 0.9126, 0.959], ["O", "2i", 0.4656, 0.4257, 0.9003], ["O", "2i", 0.4889, 0.0075, 0.2114], ["N", "2i", 0.0528, 0.7398, 0.4476], ["N", "2i", 0.3167, 0.5601, 0.9012], ["I", "2i", 0.4613, 0.7693, 0.5255]]}}, "measured": ["Measured at 123 K: a = 8.125 Å, b = 8.413 Å, c = 11.753 Å, α = 87.95°, β = 73.03° and γ = 62.99° (Raatikainen et al., Beilstein journal of organic chemistry, 2010; COD 4029795). The relaxed volume is 4.2% smaller. In the measured cell, the relaxed fractional coordinates put every atom but H within 0.08 Å of its measured place, and every H within 0.29 Å. A measured place of H is often rough, above all where it was found with X-rays, which hardly see H and put it too near the atom that it is bonded to."], "notes_on_the_results": {"notes": ["DFT reaches this structure both by itself and after a learned potential has taken the relaxation's first steps. No distortion of lower symmetry was looked for, except any that an order of spins or orbitals brings, so the crystal may be unstable against one.", "The strongest bonds, judged by their lengths, form separate C₈H₄O₆N and C₅H₅NI groups, and the shortest contact between those is H–O at 1.58 Å. Between atoms other than H it is O–O at 2.56 Å.", "No moments survive from a start with parallel spins.", "The band gap is indirect, from the zone-boundary point k = (0.5, 0.5, 0) to a point near k = (−0.02, 0.34, 0.32). The least direct gap lies at the zone-boundary point k = (0, 0, 0.5). Here k is in the reciprocal axes of the conventional cell."]}, "run_times": {"relaxation_and_ground_state": ["The learned potential PET-MAD, first guess at the structure, which DFT may not use (62 atoms): 27 s on 4 vCPUs (Intel Xeon).", "r²SCAN+rVV10 single point, 3 runs (62 atoms): from 5 s (12 k-points) to 16 s (18 k-points, spin-polarised) on 16 vCPUs (AMD EPYC), summing to 35 s.", "r²SCAN+rVV10 relaxation, 4 runs (62 atoms): from 11 s (18 k-points, 2 steps) to 92 s (75 k-points, 2 steps) on 16 vCPUs, summing to 2.9 min.", "r²SCAN+rVV10 single point with band energies, 2 runs (62 atoms, 18 k-points): 23 s (bands at 67 k-points) and 27 s (bands at 96 k-points) on 16 vCPUs (AMD EPYC).", "r²SCAN+rVV10+SOC single point with band energies, 2 runs (62 atoms, 12 k-points): 21 s (bands at 11 k-points) and 30 s (with a search for the band edges over many further k-points) on 16 vCPUs (AMD EPYC).", "Together these used 84 vCPU-minutes."]}}